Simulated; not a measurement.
{"formula": "HgIn2UI6", "space_group": "P1", "property": "orbital make-up of the electronic states", "method": {"name": "r²SCAN+U (U = 1 eV on uranium), with Löwdin's projections of the states", "program": "dft", "known_error": "We haven't tested it with a U on an f shell, and without a U another choice of orbitals often changes a share by 10 to 60% of itself, and typically moves a centre by 0.1 eV, or by 0.3 for an early metal's d and 0.7 for a metal's p."}, "notes": ["The DFT code projects the states on free atoms' orbitals, made orthogonal by Löwdin's method, and our own script averages over energy, so counts and shares are approximate.", "A shell's centre is the mean energy of the middle 80% of its filled states, over all its element's atoms, and its marks are the means around their 10% and 90% points. Its count includes its share of the bonds, so a formally empty shell has one too.", "Energies are from the valence-band top, and states are counted down to −12 eV, or −17 for Hg 5d, In 5s, In 5p, U 6d and I 5p. A shell may have gaps between its marks, so its centre is a mean and needn't be a level. Weight in a distant band can pull a mark far out, and the centre too.", "The U lowers the filled states of the shell that it acts on and raises the empty ones, so these figures depend on its size.", "In reality the 5f states of U are much changed by spin–orbit coupling and by correlation, which are left out, so their figures are only a rough guide.", "The shares of the highest filled and the lowest empty state are means over any states that are degenerate with them. Those within 0.3 eV can differ, since a flatter band nearby can outweigh that state.", "The rest of the states lies in shells that aren't named, such as most elements' outer s, or in no orbital, as between the atoms. Most metals' empty p shells aren't projected on, so their neighbours' counts and shares take in part of that weight.", "The d shell of U is wide enough to take in part of the neighbours' states, so its weight in the filled states can be too high.", "These states are calculated without spin–orbit coupling, which would split Hg 5d, I 5p and In 5p.", "The remaining notes are on the crystal's structure and ground state.", "The ground state's moments on uranium are the spins alone, without the orbital moments that spin–orbit coupling brings. The real moments on uranium, and their order, may be quite different, or they may vanish.", "In our tests on UO₂, CeO₂ and CeF₃, the gap in r²SCAN+U was about 1 to 3 eV too narrow (against the measured gaps in Chen and Kaltsoyannis, J. Phys. Chem. C 126, 11426, 2022; Lukens et al., Chemical Science, 2023; and Itoh et al., Journal of Luminescence, 2009).", "r²SCAN+U can choose the wrong magnetic order, or give one to a crystal that really has none."], "caution": "The crystal's structure or ground state is in some doubt; see the notes after the results.", "structure": {"cell": {"a": 8.178, "b": 8.318, "c": 8.48, "alpha": 83.72, "beta": 62.64, "gamma": 63.08}, "sites": [["Hg", "1a", 0, 0, 0], ["In", "1a", 0.1695, 0.9992, 0.2882], ["In", "1a", 0.3566, 0.5805, 0.9539], ["U", "1a", 0.0786, 0.5061, 0.6156], ["I", "1a", 0.2899, 0.2637, 0.8253], ["I", "1a", 0.3339, 0.7084, 0.5506], ["I", "1a", 0.4168, 0.258, 0.2712], ["I", "1a", 0.727, 0.7407, 0.9559], ["I", "1a", 0.8461, 0.2836, 0.664], ["I", "1a", 0.8779, 0.7629, 0.4099]], "relaxed_in": "r²SCAN+U (U = 1 eV on uranium)", "starting_structure": "a calculated one from the Alexandria database"}, "values": {"filled_shells": {"Hg 5d": {"electrons_per_atom": 10.0, "centre_eV": -5.07, "lower_mark_eV": -5.2, "upper_mark_eV": -4.9}, "In 5s": {"electrons_per_atom": 1.9, "centre_eV": -2.89, "lower_mark_eV": -4.9, "upper_mark_eV": -0.4}, "In 5p": {"electrons_per_atom": 1.0, "centre_eV": null, "lower_mark_eV": null, "upper_mark_eV": -1.1}, "U 6d": {"electrons_per_atom": 2.4, "centre_eV": null, "lower_mark_eV": null, "upper_mark_eV": -1.4}, "U 5f": {"electrons_per_atom": 2.8, "centre_eV": -1.28, "lower_mark_eV": -2.0, "upper_mark_eV": -0.7}, "I 5p": {"electrons_per_atom": 5.2, "centre_eV": -1.95, "lower_mark_eV": -3.3, "upper_mark_eV": -0.9}}, "shares_within_0.3_eV_of_the_valence_band_top_percent": {"I 5p": 35, "In 5s": 22, "U 5f": 5, "U 6d": 3, "In 5p": 3, "the rest": 33}, "shares_within_0.3_eV_of_the_conduction_band_bottom_percent": {"U 5f": 90, "I 5p": 8, "In 5p": 1, "the rest": 1}, "shares_of_the_highest_filled_state_percent": {"I 5p": 40, "In 5s": 19, "U 5f": 7, "In 5p": 2, "the rest": 32}, "shares_of_the_lowest_empty_state_percent": {"U 5f": 93, "I 5p": 6, "In 5p": 1, "the rest": 1}}, "ground_state": {"method": "r²SCAN+U", "program": "dft", "energy_above_hull_meV_per_atom": 79, "magnetic_order": "antiferromagnetic", "kind_of_order_is_decided_in_this_method": false}, "notes_on_the_results": {"notes": ["Part of In 5p lies far down, among the s bands, which pull its lower mark down to −11.6 eV, and can pull its centre too, which comes out at −3.38 eV, so neither is given as a value.", "Part of U 6d lies far down, among the s bands, which pull its lower mark down to −12.1 eV, and can pull its centre too, which comes out at −3.57 eV, so neither is given as a value.", "The remaining notes are on the crystal's structure and ground state.", "The crystal's relaxation began in space group R3 with 10 atoms in the primitive cell, and didn't keep that symmetry.", "The magnetic order is undecided, since the lowest states are too close to rank with confidence.", "The electrons with a U may settle in several states, and this is the lowest that a search found in this cell. An order of f orbitals can distort a crystal far more here than it really does.", "The ground state's band edges weren't searched for again with spin–orbit coupling, so its gap with that may be too wide."]}, "run_times": {"this_property": ["r²SCAN+U single point with density of states (20 atoms, 48 k-points, 256-point k-mesh for the density of states, spin-polarised): 15 min on 16 vCPUs (Intel Xeon)."]}}